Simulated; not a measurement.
{"formula": "Ge2SiS4", "space_group": "P2_1/c", "property": "surface energy and band edges", "of": {"face": "(1 0 0)", "termination": "Ge, with S at 0.31 Å beneath it as cut"}, "method": {"name": "r²SCAN+rVV10 on a slab, with HSE06 for the band edges that are marked so", "program": "dft", "known_error": "In our tests on ten faces, ionisation energies were on average 0.4 eV off in HSE06 and 0.8 in r²SCAN, and up to 1.1 and 1.7 too low (MgO), and seven faces' affinities 0.3 and 0.4 eV off on average, and up to 0.9 and 1.2; the surface energy is untested."}, "notes": ["Layers, chains or molecules can stay where the learned potential left them, with forces under the limit, so the outer atoms' moves are unsure.", "The cut breaks no bond between nearest neighbours.", "The slab is bare and stoichiometric. A learned potential (PET-OMat) chose its cut and starting positions, from which r²SCAN+rVV10 relaxed it, with its middle held. A reconstruction may have been missed.", "The remaining notes are on the crystal's structure and ground state.", "The gap in r²SCAN+rVV10 is typically 20 to 30% too narrow, by our tests."], "values": {"surface_energy_J_per_m2": 0.18, "ionisation_energy_eV": 5.8, "electron_affinity_eV": 3.3, "ionisation_energy_hse06_eV": 6.06, "electron_affinity_hse06_eV": 3.01, "gap_at_face_eV": 2.5, "tensile_surface_stress_averaged_over_directions_N_per_m": 0.0, "outer_atoms_move_out_from_slab_middle_A": {"Ge": -0.03}}, "structure": {"cell": {"a": 8.015, "b": 8.38, "c": 10.923, "beta": 117.37}, "sites": [["Ge", "4e", 0.0347, 0.1679, 0.2803], ["Ge", "4e", 0.4754, 0.747, 0.9026], ["Si", "4e", 0.1997, 0.7179, 0.5298], ["S", "4e", 0.0659, 0.1902, 0.6043], ["S", "4e", 0.1939, 0.6237, 0.7101], ["S", "4e", 0.2487, 0.5411, 0.4064], ["S", "4e", 0.4319, 0.6296, 0.0857]], "relaxed_in": "r²SCAN+rVV10", "starting_structure": "a guess, made by putting other elements into another crystal's structure, and relaxing or resizing it with learned potentials", "slab": {"atoms": 84, "thickness_A": 21.4, "surface_cell": {"a": 8.38, "b": 10.92, "gamma": 90.0}}}, "ground_state": {"method": "r²SCAN+rVV10", "program": "dft", "energy_above_hull_meV_per_atom": 56, "magnetic_order": "none"}, "run_times": {"this_property": ["The learned potential PET-OMat, first guess at the structure, which DFT may not use (28 atoms): 8 s on 4 vCPUs (AMD EPYC).", "The learned potential PET-OMat, screening and relaxations of candidate slabs, 4 runs: from 1.7 min (at most 128 atoms, 1 face) to 7.2 min (at most 128 atoms, 13 faces) on 16 vCPUs (Intel Xeon), summing to 15 min.", "r²SCAN+rVV10 relaxation in a fixed cell, 6 runs (4 k-points, cell with vacuum): from 28 s (84 atoms, 5 steps) to 62 s (84 atoms, 6 steps) on 16 vCPUs (Intel Xeon), summing to 4.3 min.", "r²SCAN+rVV10 single point, 12 runs: from 6 s (28 atoms, 18 k-points) to 43 s (84 atoms, 6 k-points, cell with vacuum) on 16 vCPUs (Intel Xeon), summing to 4.6 min.", "r²SCAN+rVV10 single point with band energies, 4 runs: from 12 s (28 atoms, 20 k-points, bands at 1 k-point) to 2.1 min (84 atoms, 6 k-points, bands at 14 k-points, cell with vacuum) on 16 vCPUs (Intel Xeon), summing to 5.1 min.", "r²SCAN+rVV10 single point with band energies (28 atoms, 12 k-points, bands at 1 k-point): 18 s on 4 vCPUs (Intel Xeon).", "HSE06 single point with band energies (28 atoms, 20 k-points, bands at 3 k-points): 37 s on 32 vCPUs (AMD EPYC).", "HSE06 single point, 3 runs (56 atoms, 4 k-points, cell with vacuum): 99 s to 3.2 min each on 16 vCPUs (Intel Xeon), summing to 7.8 min.", "Together these used 10 vCPU-hours.", "These runs were for 3 cuts of its faces together."]}}